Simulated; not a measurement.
{"formula": "CrSi4P4", "space_group": "P1", "property": "plasma frequency and Fermi velocity", "method": {"name": "r²SCAN", "program": "The DFT code and BoltzTraP2 26.3.1", "known_error": "In our tests on 28 metals, its plasma frequencies missed the measured ones by 13% in the median and were mostly too high, most of all in the magnets Fe and FeSn, at 1.7 and 2.6 times the measured."}, "notes": ["BoltzTraP2 interpolated the bands from 761 irreducible k-points. The sums over the Fermi surface are at 300 K, without spin–orbit coupling. The plasma frequency is Drude's, unscreened. All electrons are taken to have one mean free path λ, which isn't calculated. Correlations that make electrons heavier are left out.", "These are the figures of the magnetic order that is given, and can change much with that order.", "The remaining notes are on the crystal's structure and ground state.", "r²SCAN puts the magnetic metals Cr, Fe and Co too low in energy beside many of their compounds, so one that has been made can seem unstable, most of all where that element is among its competing phases.", "r²SCAN can give a metal moments that are too large, or that the real one lacks, and can choose the wrong order."], "values": {"plasma_frequency_eV": 2.56, "rms_fermi_velocity_1e5_m_per_s": 4.48, "resistivity_times_mean_free_path_1e-16_ohm_m2": 36.4, "lowest_plasma_frequency_eV": 1.77, "highest_plasma_frequency_eV": 3.2, "resistivity_times_mean_free_path_along_best_axis_1e-16_ohm_m2": 24.8, "resistivity_times_mean_free_path_along_worst_axis_1e-16_ohm_m2": 60.0, "spin_polarisation_of_current_percent": -100}, "structure": {"cell": {"a": 4.979, "b": 5.683, "c": 6.216, "alpha": 85.81, "beta": 68.34, "gamma": 70.72}, "sites": [["Cr", "1a", 0, 0, 0], ["Si", "1a", 0.2335, 0.3336, 0.4299], ["Si", "1a", 0.3561, 0.5819, 0.8767], ["Si", "1a", 0.6684, 0.7612, 0.2238], ["Si", "1a", 0.8401, 0.9582, 0.6859], ["P", "1a", 0.159, 0.0053, 0.3179], ["P", "1a", 0.3406, 0.2183, 0.7534], ["P", "1a", 0.6152, 0.4017, 0.121], ["P", "1a", 0.7629, 0.6302, 0.5607]], "relaxed_in": "r²SCAN", "starting_structure": "a calculated one from the Alexandria database"}, "ground_state": {"method": "r²SCAN", "program": "dft", "energy_above_hull_meV_per_atom": 36, "magnetic_order": "ferromagnetic"}, "notes_on_the_results": {"notes": ["The plasma frequency is 3.20 eV at 10° from the normal to the bc plane, 2.52 at 14° from c and 1.77 at 8° from b, with a root mean square of 2.56.", "The resistivity times λ is 24.8 × 10⁻¹⁶ Ω m² at 5° from the normal to the bc plane, 39.5 at 11° from c and 60.0 at 7° from b, with a harmonic mean of 36.4.", "The mean plasma frequency is 0.00 eV for the majority spin and 2.56 eV for the minority spin, which add in squares. In these sums the two spins have 0.00 and 0.21 states per eV and atom. With one relaxation time, the current's spin polarisation is 100%, in favour of the minority spin."]}, "run_times": {"this_property": ["r²SCAN single point with band energies, 3 runs (9 atoms, 640 k-points, spin-polarised): from 38 s (bands at 271 k-points) to 47 s (bands at 761 k-points) on 16 vCPUs (AMD EPYC), summing to 2.1 min.", "BoltzTraP2, band interpolation and Boltzmann transport, 2 runs (9 atoms, 4 bands): 4 s (271 irreducible k-points) and 5 s (761 irreducible k-points) on 4 vCPUs (Intel Xeon).", "Together these used 34 vCPU-minutes."]}}